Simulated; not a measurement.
{"material": "amorphous C₃₅Si₃₅B₃₀ at 2.308 g/cm³", "nominal_atomic_percent": {"B": 30.0, "C": 35.0, "Si": 35.0}, "how_its_cells_were_made": "Learned potentials (NEPs) cooled 6 melts of about 100 atoms (starting temperature 3100 to 3300 K) at 7.1 to 120 K/ps, at the stated density. Of several coolings of each, the amorphous one of lowest energy was annealed by the learned potential PET-MAD. The amorphous ones were 6 from the NEP fitted to PBEsol. VASP, in r²SCAN+rVV10 without spin, then relaxed each glass's atoms at 0 K. Springs hindered gas molecules from forming while it was hot. The density is an input. So fast a quench leaves far more dangling bonds than a real film has, and the composition may really crystallise or unmix.", "cell": "Number 2 of 6. One cell's values scatter about the glass's.", "atoms_in_the_cell": {"B": 30, "C": 35, "Si": 35}, "structure": {"method": "A learned potential's quench, last relaxed in r²SCAN+rVV10 by our DFT code.", "cubic_cell_side_angstrom": 10.752, "positions_angstrom": {"B": [[2.48, 6.72, 6.87], [9.63, 2.26, 3.47], [4.3, 2.59, 0.41], [6.5, 0.02, 6.73], [4.55, 4.46, 0.28], [6.82, 9.18, 6.53], [0.21, 9.04, 4.34], [5.32, 3.4, 1.62], [5.07, 6.01, 7.63], [6.16, 6.9, 10.1], [8.27, 2.13, 4.81], [5.1, 0.66, 6.29], [5.14, 4.56, 3.47], [1.57, 0.37, 2.96], [5.96, 1.86, 0.99], [7.7, 5.44, 8.5], [5.63, 4.51, 9.67], [0.37, 7.3, 10.2], [6.16, 4.69, 0.65], [3.79, 5.06, 6.53], [4.21, 6.31, 4.85], [7.01, 3.19, 0.99], [6.45, 0.54, 1.9], [10.17, 7.14, 5.8], [3.43, 10.48, 5.42], [0.99, 6.96, 7.78], [1.93, 3.17, 10.55], [4.3, 3.46, 9.62], [6.75, 4.38, 4.08], [0.16, 1.22, 3.73]], "C": [[1.08, 6.34, 9.25], [9.54, 3.25, 2.35], [6.17, 5.8, 8.84], [4.6, 6.05, 3.31], [7.58, 5.72, 3.98], [0.23, 10.41, 3.43], [1.83, 4.69, 2.94], [1.48, 1.61, 6.87], [3.65, 9.42, 4.42], [2.14, 7.77, 2.31], [0.52, 3.85, 0.12], [9.27, 2.67, 5.89], [2.63, 4.02, 6.02], [6.7, 8.47, 2.99], [2.77, 2.28, 0.83], [8.52, 3.62, 1.22], [0.04, 3.84, 7.84], [6.87, 2.96, 4.8], [10.53, 5.65, 5.2], [2.72, 3.59, 9.22], [5.18, 5.77, 6.05], [4.09, 1.29, 5.49], [10.37, 7.62, 7.32], [1.73, 1.73, 3.73], [3.53, 6.05, 7.85], [7.14, 7.92, 6.03], [10.0, 6.14, 1.91], [9.69, 8.04, 4.5], [4.49, 3.23, 3.09], [8.91, 5.64, 9.56], [2.72, 6.74, 5.28], [3.54, 5.71, 0.43], [6.79, 6.12, 0.95], [6.03, 0.45, 3.4], [8.01, 5.0, 6.99]], "Si": [[7.57, 9.52, 1.6], [7.52, 8.32, 10.25], [8.58, 5.51, 0.71], [6.39, 6.65, 2.75], [3.0, 6.07, 2.21], [0.25, 4.55, 1.93], [9.44, 7.48, 9.09], [10.61, 4.83, 9.38], [10.56, 0.38, 0.09], [7.44, 0.23, 4.7], [7.53, 3.21, 6.57], [2.19, 8.26, 4.21], [3.36, 9.03, 1.41], [10.63, 9.49, 7.18], [4.4, 7.33, 0.09], [9.98, 9.7, 1.9], [5.08, 9.53, 3.22], [2.71, 5.5, 9.45], [1.63, 5.22, 4.83], [9.42, 6.26, 3.74], [9.74, 4.47, 6.42], [0.4, 7.66, 1.44], [6.04, 2.34, 9.8], [1.84, 10.55, 6.76], [2.67, 2.99, 2.64], [10.44, 2.05, 7.23], [9.58, 0.35, 8.62], [7.31, 1.26, 8.09], [7.91, 8.71, 4.5], [5.34, 1.99, 4.15], [1.84, 3.34, 7.62], [9.98, 2.58, 0.6], [2.12, 0.47, 1.0], [6.99, 6.1, 5.8], [2.48, 2.2, 5.43]]}}, "density": {"method": "It's an input.", "g_per_cm3": 2.31}, "pressure": {"method": "The static pressure at that density, in r²SCAN+rVV10 by our DFT code.", "known_error": "It was within 1.5 GPa of VASP's in 19 films. It depends on the quench, and isn't a prediction of a deposited film's stress.", "gpa": -6.4}, "thermal_conductivity": {"method": "Calculated by the harmonic theory of Allen and Feldman, in r²SCAN+rVV10 without spin, by our plane-wave PAW DFT code. That relaxed the cell's atoms again at its volume, to 0.003 eV/Å, and found its force constants by perturbation theory, at 500 eV and the k-point (¼, ¼, ¼). They were interpolated to 4×4×4 wavevectors, with the long-ranged forces of the Born charges. A mode's diffusivity sums its couplings to the others by the heat flux, and we gave that sum's delta function a Gaussian's standard deviation of 1.8 meV, which is four spacings of the lower half of the modes. The modes have Bose–Einstein statistics, and the structure is frozen at every temperature. Anharmonicity, the long free paths of sound waves, any electrons' heat and a film's interfaces are left out.", "known_error": "It failed its check, and can read far too low. For 17 films of silicon nitride, silicon and carbon at room temperature, it gave a median 0.7 of the measured value, and 0.4 to 1.0 for eight in ten. It told them apart no better than one constant does. Hydrogenated silicon came out at a third of the measured value, and a bulk diamond-like carbon at under a tenth. Three carbon films read 0.8 to 1.5 at room temperature, and 0.4 to 0.9 at 100 K.", "cautions": ["Some of these results are doubtful; see the notes after them."], "at_300_k_w_per_m_k": 1.07, "along_x_y_and_z_at_300_k_w_per_m_k": [1.24, 1.01, 0.97], "by_temperature_w_per_m_k": {"100 K": 0.439, "150 K": 0.687, "200 K": 0.864, "250 K": 0.986, "300 K": 1.07, "400 K": 1.18, "500 K": 1.24, "600 K": 1.27}, "notes_on_the_results": {"cautions": ["In this cell, halving or doubling the Gaussian changes the value at 100 K by 20%."]}}, "dielectric_response": {"method": "Perturbation theory in r²SCAN+rVV10 by our DFT code, on a shifted 2×2×2 mesh, with the ions' part from the harmonic modes at Γ. One soft mode can dominate that part in a cell.", "known_error": "These weren't checked against measurements, and defect levels in a quenched cell's gap can inflate them. In 16 cells the electronic constant was a median 7% above that of a method in VASP, and the static one 11%.", "electronic_dielectric_constant": 11.4, "static_dielectric_constant": 16.4, "mean_born_charges_e": {"B": 0.83, "C": -2.61, "Si": 1.9}}, "run_times": ["r²SCAN+rVV10 relaxation, perturbation theory with a field and Allen–Feldman sums in our DFT code (100 atoms): 621 s on 16 vCPUs (AMD EPYC)."]}